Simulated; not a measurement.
{"series": "Loss of OEt from Ge(OEt)Z3 as a radical, in the gas", "what_changes": "the ligand Z, which stays", "about": "These values are gathered from the members' own records, and the series may have further members that aren't given here. A pair of members is compared in the methods that have both. The methods disagree on it if two put it in opposite orders, each by more than any stated margin, and it's otherwise too close to tell if one is within that margin. Signs are counted likewise. A percentage is null where the mean size is within the margin. Agreement between methods doesn't show that they're right.", "quantities": [{"quantity": "the reaction's enthalpy at 298 K, in kJ/mol", "methods_and_checks": ["Single points, in Gaussian bases, on PBE0-D3(BJ) structures, with shared vibrational and spin–orbit terms. CCSD(T) is in a triple-zeta basis, with MP2's correction to quadruple zeta. A member may never have been made. The check that follows covers only the members that are marked as within it. On 36 measured main-group bond enthalpies (nearly all to H, halogens or alkyls, and none of them to Ga or In), ωB97M-V is off by a mean of 10 kJ/mol (3.1%), and passes the marks that were set beforehand."], "members": [{"member": "GeH3(OEt) (Z = H)", "ωB97M-V": 354.6, "PBE0-D3(BJ)": 341.4, "r²SCAN-D4": 335.2, "ωB97M(2)": 368.6, "CCSD(T)": 370.0}, {"member": "GeMe3(OEt) (Z = Me)", "ωB97M-V": 385.7, "PBE0-D3(BJ)": 369.0, "r²SCAN-D4": 364.3, "ωB97M(2)": 398.6, "CCSD(T)": 401.7}, {"member": "GeCl3(OEt) (Z = Cl)", "ωB97M-V": 349.6, "PBE0-D3(BJ)": 333.0, "r²SCAN-D4": 327.4, "ωB97M(2)": 369.4, "CCSD(T)": 374.1}, {"member": "Ge(OEt)4 (Z = OEt, ethoxo)", "ωB97M-V": 379.2, "PBE0-D3(BJ)": 359.3, "r²SCAN-D4": 349.9, "ωB97M(2)": 390.8, "CCSD(T)": 401.5}], "agreement": {"margin": 4.0, "all methods": {"on_each_member's_sign": {"agree": 4, "disagree": 0}, "on_each_pair's_order": {"agree": 4, "disagree": 1, "too_close_to_tell": 1}}, "PBE0-D3(BJ) against ωB97M-V": {"on_each_member's_sign": {"agree": 4, "disagree": 0}, "on_each_pair's_order": {"agree": 6, "disagree": 0}, "mean_difference": -16.6, "mean_absolute_difference_as_percent_of_the_mean_size": 4.5, "mean_absolute_difference_in_changes_between_members_as_percent_of_their_mean_size": 15.2}, "r²SCAN-D4 against ωB97M-V": {"on_each_member's_sign": {"agree": 4, "disagree": 0}, "on_each_pair's_order": {"agree": 6, "disagree": 0}, "mean_difference": -23.1, "mean_absolute_difference_as_percent_of_the_mean_size": 6.3, "mean_absolute_difference_in_changes_between_members_as_percent_of_their_mean_size": 22.9}, "ωB97M(2) against ωB97M-V": {"on_each_member's_sign": {"agree": 4, "disagree": 0}, "on_each_pair's_order": {"agree": 5, "disagree": 0, "too_close_to_tell": 1}, "mean_difference": 14.6, "mean_absolute_difference_as_percent_of_the_mean_size": 4.0, "mean_absolute_difference_in_changes_between_members_as_percent_of_their_mean_size": 19.3}, "CCSD(T) against ωB97M-V": {"on_each_member's_sign": {"agree": 4, "disagree": 0}, "on_each_pair's_order": {"agree": 4, "disagree": 1, "too_close_to_tell": 1}, "mean_difference": 19.5, "mean_absolute_difference_as_percent_of_the_mean_size": 5.3, "mean_absolute_difference_in_changes_between_members_as_percent_of_their_mean_size": 25.3}}}, {"quantity": "the length of the bond that breaks, in Å", "methods_and_checks": ["Relaxed in PBE0-D3(BJ), in the DFT code. On 33 measured gas-phase bond lengths, PBE0-D3(BJ) is off by a mean of 0.009 Å (0.5%), and passes the marks that were set beforehand."], "members": [{"member": "GeH3(OEt) (Z = H)", "PBE0-D3(BJ)": 1.775}, {"member": "GeMe3(OEt) (Z = Me)", "PBE0-D3(BJ)": 1.792}, {"member": "GeCl3(OEt) (Z = Cl)", "PBE0-D3(BJ)": 1.736}, {"member": "Ge(OEt)4 (Z = OEt, ethoxo)", "PBE0-D3(BJ)": 1.752}]}]}